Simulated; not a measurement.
{"formula": "Ti4Co7Ge6", "space_group": "Im-3m", "property": "electron–phonon coupling and superconductivity", "method": {"name": "An attempt at harmonic phonons and their coupling to the electrons by linear response in r²SCAN, without spin–orbit coupling, and then at the isotropic Eliashberg equations, with an assumed μ* of 0.13, the conventional value (arXiv:cond-mat/9604124), which we take at the phonons' root mean square energy", "program": "dft", "known_error": "In our tests on 39 superconductors it gave 0.3 to 5.5 times the measured transition temperature, and typically 1.3 times, on 20 its λ was typically 1.5 times the value inferred from experiment, and a few metals that hardly superconduct, or don't, got transitions of up to 12 K."}, "notes": ["The remaining notes are on the crystal's structure and ground state.", "r²SCAN puts the magnetic metals Cr, Fe and Co too low in energy beside many of their compounds, so one that has been made can seem unstable, most of all where that element is among its competing phases.", "r²SCAN can give a metal moments that are too large, or that the real one lacks, and can choose the wrong order."], "caution": "Some of these results are doubtful; see the notes after them.", "values": {"electron_phonon_coupling_lambda": null, "superconducting_temperature_K": null}, "structure": {"cell": {"a": 7.613}, "sites": [["Ti", "8c", 0.25, 0.25, 0.25], ["Co", "2a", 0, 0, 0], ["Co", "12d", 0.25, 0, 0.5], ["Ge", "12e", 0.3117, 0, 0]], "relaxed_in": "r²SCAN", "starting_structure": "a calculated one from the Materials Project"}, "ground_state": {"method": "r²SCAN", "program": "dft", "energy_above_hull_meV_per_atom": 30, "magnetic_order": "ferrimagnetic"}, "notes_on_the_results": {"notes": ["No value is given. The ground state has moments, which a run in PBEsol didn't keep, and this calculation is of the crystal without them.", "The run's numbers follow all the same. They may be far off.", "The DFT code relaxed the crystal again in r²SCAN, where its volume is 0.9% smaller. Linear response gave its harmonic phonons and their coupling to the electrons, on a mesh that stands for a supercell 13 Å wide. The electrons' smearing of 0.4 eV, with which the phonons were calculated, can hide a weak charge-density wave. For the sums over the Fermi surface, the phonons and their coupling were interpolated onto a much denser mesh.", "Coupling: λ = 0.31, with 0.59 states per eV per atom at r²SCAN's Fermi level. The phonons that couple have a logarithmic mean of 21.8 meV and a root mean square of 25.0 meV, so λ⟨ω²⟩ = 196 meV². That product goes inversely as the mass of the atoms that move, so it weighs light atoms most, and compares the strength of scattering only between crystals of like masses. The highest phonon is 44.4 meV.", "Phonons under 21.5 meV give half of λ. By wavevector, the 43% of the zone that couples most strongly gives half. The three lowest of the 51 branches give 6%. By the atoms that move, Ti gives 0.07, Co gives 0.13 and Ge gives 0.11.", "Transition: the isotropic Eliashberg equations give none down to 0.1 K with an assumed repulsion of μ* = 0.13, and 0.16 K with 0.10.", "The coupling makes the electrons 1 + λ = 1.31 times as heavy, and with that their heat capacity over the temperature is γ = 30.85 mJ/(mol K²) per formula unit. The bands alone give a plasma energy of E = 1.6 eV and a Fermi speed of v = 0.14 × 10⁶ m/s, in the mean over directions. With no isotropic transition, no gap, penetration depth or coherence length is given.", "With an eighth of the points on the mesh for the Fermi surface, λ comes out within 1%. The full mesh's density of states is within 3% of the converged one. The phonons' own mesh wasn't refined.", "The remaining notes are on the crystal's structure and ground state.", "In its magnetic order, a distortion strains the crystal by up to 0.3% and shifts atoms by up to 0.02 Å, which is averaged out in the structure that is given."]}, "run_times": {"this_property": ["r²SCAN single point, 2 runs (17 atoms): 7 s (4×4×4 k-mesh) and 15 s (8×8×8 k-mesh) on 4 vCPUs (AMD EPYC).", "r²SCAN relaxation (17 atoms, 6×6×6 k-mesh, 4 steps): 8 s on 16 vCPUs (AMD EPYC).", "r²SCAN DFPT electron–phonon coupling with its ground state, Boltzmann resistivity and Eliashberg equations (17 atoms, 6×6×6 k-mesh, 2×2×2 q-mesh, 14×14×14 fine k- and q-mesh): 27 min on 60 vCPUs (Intel Xeon).", "Together these used 27 vCPU-hours."]}}